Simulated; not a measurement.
{"formula": "TiFeSi", "space_group": "Amm2", "property": "magnetocrystalline anisotropy and orbital moments", "method": {"name": "r²SCAN with spin–orbit coupling, in the projected form, by second variation, summed by tetrahedra, without the spins' canting", "program": "dft", "known_error": "On 20 ferromagnetic metals in our tests, given their measured structures and orders, it had the measured easy direction for 16 and the anisotropy constant within a factor of two for 10, but another order can reverse its sign. r²SCAN has no unique form for spins that can tilt. On 60 random magnets with small cells, in the DFT code but with smearing, older PAW data and coarser k-meshes, the spin–orbit part in its multicollinear form, which we trust less, differed from the projected form's by a median of 21%, and had the other sign for 6."}, "notes": ["These values belong to the calculated collinear order, which may well not be the real one, and another order would have others.", "In the calculated order, spins are opposed in all of the Fe1–Fe2 pairs at 2.81 Å and in none of the Fe2–Fe2 pairs at 2.85 Å. An element's sites are numbered as they come in the structure. The real crystal's pattern can be another.", "The anisotropy is for 0 K, and includes the dipolar energy. We haven't tested the orbital moments against measurements.", "The remaining notes are on the crystal's structure and ground state.", "A non-collinear magnetic order, of which none was calculated, may be lower.", "r²SCAN can give a metal moments that are too large, or that the real one lacks, and can choose the wrong order."], "caution": "The crystal's structure or ground state is in some doubt; see the notes after the results.", "values": {"anisotropy_constant_MJ_per_m3": 0.032, "anisotropy_energy_meV_per_magnetic_atom": 0.0078, "easy_axis": "c", "hard_axis": "a", "direction_is_clear_of_the_k_point_error": true, "orbital_moments_μB": {"spins along c": {"Ti1": -0.004, "Ti2": -0.008, "Fe1": 0.044, "Fe2": 0.039, "Si1": -0.002}, "spins along b": {"Ti1": -0.005, "Ti2": 0.003, "Fe1": 0.035, "Fe2": 0.042, "Si1": 0.0}}}, "structure": {"cell": {"a": 3.334, "b": 11.167, "c": 6.374}, "sites": [["Ti", "2a", 0, 0, 0], ["Ti", "4d", 0, 0.2038, 0.3875], ["Fe", "2b", 0.5, 0, 0.3347], ["Fe", "4e", 0.5, 0.1276, 0.7146], ["Si", "2a", 0, 0, 0.5903], ["Si", "4e", 0.5, 0.1663, 0.0894]], "relaxed_in": "r²SCAN", "starting_structure": "a measured one from the Crystallography Open Database"}, "ground_state": {"method": "r²SCAN", "program": "dft", "energy_above_hull_meV_per_atom": 0, "magnetic_order": "antiferromagnetic"}, "notes_on_the_results": {"notes": ["Spin–orbit coupling is added to the collinear state by second variation. In r²SCAN the spin moments within atomic spheres are Ti1 ±0.06, Fe1 ±1.84, Fe2 ±2.00 μB.", "The easiest direction is c. Spins along b cost 0.0078 meV per magnetic atom more, and along a, the hardest, 0.0634. The barrier between the first two is K = 0.0318 MJ/m³, to within about 0.0115 from the k-points and how they are summed.", "In meV per magnetic atom, the energy along b less that along c is made of +0.0325 from spin–orbit coupling in second variation with smearing, +0.0008 from removing the smearing and −0.0255 from the dipolar fields between the atoms (without a sample's shape). Half the change in each element's spin–orbit energy is Ti +0.0006, Fe +0.0287, Si +0.0026. That splits what two elements cause together equally between them, and would add up to the first part if second order were exact.", "Orbital moments are means over a site's atoms, projected on orthogonalised (Löwdin) atomic orbitals, in second variation, and positive where parallel to the atom's spin.", "The dipolar part is summed over the spin density of the run without spin–orbit coupling. It leaves out each atom's field on itself, taking an atom to be all the points that lie nearest to it. With touching spheres as the atoms, it would be −0.0246 meV per magnetic atom, in place of −0.0255.", "In its projected form, r²SCAN sees the spin density only along the direction that is being tested, so a tilt of the spins away from that direction has no exchange field. Symmetry lets the spins cant when they lie along some of these directions. The projected form leaves out the energy of that canting, which can exceed the whole anisotropy, and reverse its sign.", "The finest k-mesh has 864 points. The directions' energies are summed on it by tetrahedra, which have no smearing but converge more slowly with the k-mesh. The density, the spin and orbital moments and the elements' shares have a Gaussian smearing of 0.1 eV. The PAW data and the cutoff, of 561 eV, are the defaults of the DFT code.", "The remaining notes are on the crystal's structure and ground state.", "The crystal's structure is within 0.1 Å of space group P-62m.", "The crystal's relaxation began in space group Ima2 with 18 atoms in the primitive cell, and ended within 0.03 Å of the higher symmetry of space group Amm2.", "Learned potentials relaxed some other structures of this formula and put them higher, and DFT didn't calculate them, so one may still be lower."]}, "run_times": {"this_property": ["r²SCAN single point (36 atoms, 108 k-points, spin-polarised): 42 s on 16 vCPUs (Intel Xeon).", "NumPy and SciPy, dipolar sum over the spin density: 9 s on 16 vCPUs (Intel Xeon).", "r²SCAN single point with force-theorem magnetic anisotropy, continued from the converged state (36 atoms, 108 k-points, 864-point k-mesh for the non-self-consistent bands, spin-polarised): 8.7 min on 16 vCPUs (Intel Xeon).", "Together these used 2.5 vCPU-hours."]}}